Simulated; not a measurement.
{"formula": "AgB4O6F", "space_group": "C2", "property": "Seebeck coefficient against doping and temperature", "of": {"carriers": "holes"}, "method": {"name": "Boltzmann equation at a constant relaxation time, on HSE06's bands with spin–orbit coupling, as our own script fitted them to its levels and r²SCAN's", "program": "The DFT code and BoltzTraP2 26.3.1", "known_error": "In our only tests with gaps over 1 eV in r²SCAN, on three oxides and TiCoSb, whose gaps reach 2.2 eV, it fell short of all 14 measured coefficients, typically by a third."}, "notes": ["BoltzTraP2 interpolated the bands from 119 k-points that symmetry leaves distinct, and misses further points near the edges by about 1 meV.", "Each mass is that of one parabolic band with as many holes and the same conductivity or Seebeck coefficient.", "While one sign of carrier conducts, the coefficient depends on how the relaxation time changes with energy, and not on its length. The second set of values has scattering in proportion to the density of states, which in doped crystals missed measurements by more, nearly always falling short, and sometimes had the wrong sign.", "Doping only moves the Fermi level in the static crystal's bands, which is crude at 10²¹ per cm³. Phonon drag and polarons are left out, and whether the crystal can be so doped or so heated isn't calculated.", "The remaining notes are on the crystal's structure and ground state.", "r²SCAN puts Cu's and Ag's filled d levels too high, so such a compound's gap is typically 0.8 to 1.5 eV too narrow, and can close."], "caution": "Some of these results are doubtful; see the notes after them.", "structure": {"cell": {"a": 11.402, "b": 6.558, "c": 7.847, "beta": 109.31}, "sites": [["Ag", "4c", 0.1473, 0, 0.2229], ["B", "4c", 0.0604, 0.3124, 0.8246], ["B", "4c", 0.0968, 0.6654, 0.7868], ["B", "4c", 0.12, 0.5416, 0.2919], ["B", "4c", 0.1935, 0.0142, 0.8103], ["O", "4c", 0.0259, 0.7049, 0.2621], ["O", "4c", 0.0622, 0.3484, 0.2103], ["O", "4c", 0.0995, 0.1132, 0.8526], ["O", "4c", 0.1419, 0.468, 0.8283], ["O", "4c", 0.1873, 0.8058, 0.7982], ["O", "4c", 0.2127, 0.617, 0.2182], ["F", "4c", 0.1742, 0.5094, 0.4796]], "relaxed_in": "r²SCAN", "starting_structure": "a guess, made by putting other elements into another crystal's structure, and relaxing or resizing it with learned potentials"}, "values": {"net_doping_per_cm3": [1e+18, 1e+19, 1e+20, 1e+21], "seebeck_coefficient_microvolt_per_K": {"300 K": [817, 619, 420, 222], "600 K": [841, 642, 444, 242], "900 K": [845, 647, 448, 246]}, "seebeck_coefficient_with_scattering_by_density_of_states_microvolt_per_K": {"300 K": [809, 610, 413, 226], "600 K": [863, 664, 466, 267], "900 K": [865, 667, 468, 266]}, "seebeck_coefficient_by_axis_microvolt_per_K": {"best conducting": {"300 K": [825, 626, 428, 228], "600 K": [843, 644, 445, 243], "900 K": [845, 646, 448, 245]}, "second": {"300 K": [800, 601, 403, 206], "600 K": [836, 638, 439, 238], "900 K": [846, 648, 449, 247]}, "third": {"300 K": [804, 606, 409, 218], "600 K": [847, 649, 450, 250], "900 K": [859, 660, 462, 260]}}, "conductivity_over_relaxation_time_1e18_per_ohm_m_s": {"300 K": [0.0018, 0.018, 0.18, 1.7], "600 K": [0.0013, 0.013, 0.13, 1.3], "900 K": [0.001, 0.01, 0.1, 0.97]}, "conductivity_over_relaxation_time_by_axis_1e18_per_ohm_m_s": {"best conducting": {"300 K": [0.0038, 0.038, 0.38, 3.7], "600 K": [0.0029, 0.029, 0.28, 2.8], "900 K": [0.0022, 0.022, 0.22, 2.1]}, "second": {"300 K": [0.0015, 0.015, 0.15, 1.4], "600 K": [0.001, 0.01, 0.1, 0.98], "900 K": [0.00079, 0.0079, 0.079, 0.75]}, "third": {"300 K": [8.6e-05, 0.00086, 0.0085, 0.078], "600 K": [6.2e-05, 0.00062, 0.0062, 0.06], "900 K": [5e-05, 0.0005, 0.005, 0.049]}}, "fermi_level_below_the_valence_band_top_eV": {"300 K": [-0.19, -0.13, -0.07, -0.01], "600 K": [-0.43, -0.31, -0.19, -0.07], "900 K": [-0.67, -0.49, -0.31, -0.13]}, "conductivity_mass_in_electron_masses": {"300 K": [16, 16, 16, 16], "600 K": [21, 21, 22, 22], "900 K": [28, 28, 28, 29]}, "seebeck_mass_in_electron_masses": {"300 K": [12, 12, 12, 12], "600 K": [7.4, 7.4, 7.3, 6.8], "900 K": [5.1, 5.1, 5.1, 4.7]}, "highest_power_factor_over_relaxation_time_1e10_W_per_m_K2_s": {"300 K": 8.5, "600 K": 7.4, "900 K": 5.9}, "doping_at_that_power_factor_per_cm3": {"300 K": 1e+21, "600 K": 1e+21, "900 K": 1e+21}, "seebeck_coefficient_at_that_power_factor_microvolt_per_K": {"300 K": 222, "600 K": 242, "900 K": 246}, "gap_of_these_bands_eV": 5.4}, "ground_state": {"method": "r²SCAN", "program": "dft", "energy_above_hull_meV_per_atom": 1, "magnetic_order": "none"}, "notes_on_the_results": {"notes": ["The holes are so heavy that they may hop rather than move in bands, which the calculation assumes.", "The bands are r²SCAN's, corrected by a fit to HSE06's own levels at 38 k-points. Near the edges the fit misses a point that is left out of it by about 1 meV, on average.", "The bands have a gap of 5.40 eV, against a gap of 3.90 eV in r²SCAN with spin–orbit coupling.", "Within 0.3 eV of their top, the valence bands have maxima at Γ (one valley) and at the zone-boundary point k = (0, 0, 0.5) (one valley, 0.02 eV lower). Here k is in the reciprocal axes of the conventional cell. Valleys with a barrier of under 15 meV between them count as one.", "The values without an axis are for grains of all orientations side by side. In so low a symmetry the axes are the conductivity's principal ones, which are found anew at each doping and temperature. It can conduct under 5% as well along the third as it does at best, so the coefficient there is of little use.", "The highest power factor is sought among the dopings of 10¹⁷ to 10²¹ per cm³ that give the coefficient the carriers' own sign, and leave the Fermi level within 0.5 eV of the gap. At 300, 600 and 900 K it is still rising at one of those limits."]}, "run_times": {"this_property": ["r²SCAN+SOC single point with band energies, 5 runs (24 atoms, 30 k-points): from 17 s (bands at 5 k-points) to 53 s (bands at 76 k-points) on 16 vCPUs (AMD EPYC), summing to 2.4 min.", "Gaussian-process model of a hybrid's correction to the bands, 3 runs: 1 to 2 s each on 4 vCPUs (Intel Xeon), summing to 4 s.", "HSE06+SOC single point with band energies, 3 runs (24 atoms, 18 k-points, light settings): from 2.4 min (bands at 9 k-points) to 3.8 min (bands at 12 k-points) on 16 vCPUs (AMD EPYC), summing to 9.4 min.", "BoltzTraP2, band interpolation and Boltzmann transport (24 atoms, 22 bands, 119 irreducible k-points): 8 s on 4 vCPUs (Intel Xeon).", "BoltzTraP2, band interpolation and search for valleys (24 atoms, 22 bands, 119 irreducible k-points): 3 s on 4 vCPUs (Intel Xeon).", "Together these used 3.2 vCPU-hours."]}}